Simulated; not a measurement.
{"formula": "C3H5CdCl3N2", "space_group": "C2/c", "property": "relaxed structure and formation energy", "method": {"name": "r²SCAN+rVV10", "program": "dft", "known_error": "On molecular and organic crystals with hydrogen in our tests, none with a Hubbard U, it put 14 formation energies 0.1 eV per atom below their measured enthalpies, and made volumes 5% too small, on average. Its competing phases and elements may have used any of our builds. Put on one zero, their energies agreed within 0.13 meV per atom in nine of ten, but about one magnetic run in fifty ended in another state."}, "notes": ["The hull is built from a list of measured and predicted phases of these elements, in the same method. Most of those were relaxed by a learned potential and then loosely by DFT, which in a few left the potential's cell as it was.", "The formation energy leaves out zero-point energy, which matters with so much hydrogen, and in our tests those of compounds rich in N–H bonds lay 0.06 to 0.19 eV per atom below their measured enthalpies.", "An organic compound can lie far above the hull and still keep, since its bonds change only over high barriers.", "The groups are judged by their atoms' distances, and leave out bonds to metals.", "A label such as C1 counts that element's sites, in the structure's order.", "The formation energy is relative to hcp Cd, graphite, N₂ molecules, H₂ molecules and Cl₂ molecules.", "Our list of phases has no other structure of this formula, so none was compared.", "The gap in r²SCAN+rVV10 is typically 20 to 30% too narrow, by our tests."], "values": {"formation_energy_eV_per_atom": -0.466, "energy_above_hull_meV_per_atom": 194, "cohesive_energy_eV_per_atom": 4.01, "band_gap_eV": 4.31, "gap_is_direct": false, "least_direct_gap_eV": 4.37, "density_g_per_cm3": 2.49, "volume_Å3_per_atom": 13.7, "magnetic_order": "none", "covalent_groups_of_non_metals_per_formula_unit": {"C3H5N2": 1}, "dimensions_of_bonding": 1, "is_polar": false, "nearest_neighbours_Å": {"N–H": 1.04, "C–H": 1.08, "H–Cl": 2.1, "Cd–Cl": 2.54}, "neighbours": {"Cd": "6 Cl at 2.54 to 2.74 Å [CdCl₆ octahedron, angles 84 to 95°]", "C1 and C3": "1 H at 1.08 Å, 1 N at 1.33 to 1.34 Å and 1 C at 1.39 Å (N–C–C 108°)", "C2": "1 H at 1.08 Å and 2 C at 1.39 Å (C–C–C 106°)", "N1 and N2": "1 H at 1.04 Å, 1 N at 1.34 Å and 1 C at 1.33 to 1.34 Å (N–N–C 109°)", "H1 and H4": "1 N at 1.04 Å, facing 1 Cl at 2.10 Å (N–H···Cl 159 to 164°)", "H2, H3 and H5": "1 C at 1.08 Å", "Cl1": "2 H at 2.10 Å (bonded to other atoms) and 1 Cd at 2.54 Å", "Cl2": "3 Cd (1 at 2.65, 1 at 2.72 and 1 at 2.74 Å)", "Cl3": "2 Cd at 2.60 Å (95° apart)"}, "shortest_distances_of_other_pairs_Å": {"Cd–Cd": 3.83}, "lowest_mixture_of_other_formulas": [{"formula": "NH4CdCl3", "space_group": "Pnma", "share_of_atoms": 0.536, "formation_energy_eV_per_atom": -0.954, "structure_is_from": "the Materials Project"}, {"formula": "C", "share_of_atoms": 0.214}, {"formula": "Cd(NH3)2Cl2", "space_group": "C2/m", "share_of_atoms": 0.131, "formation_energy_eV_per_atom": -0.738, "structure_is_from": "the Materials Project"}, {"formula": "NH4Cl", "space_group": "P-43m", "share_of_atoms": 0.071, "formation_energy_eV_per_atom": -0.706, "structure_is_from": "the Materials Project"}, {"formula": "N2", "space_group": "P4_2/mnm", "share_of_atoms": 0.048, "formation_energy_eV_per_atom": -0.047, "structure_is_from": "the Materials Project"}], "energy_above_that_mixture_meV_per_atom": 194}, "measured": ["Measured at 173 K: a = 22.886 Å, b = 3.853 Å, c = 20.990 Å and β = 122.00° (Adams et al., Inorganic Chemistry, 2010; COD 4317018). The relaxed volume is 2.2% smaller. In the measured cell, the relaxed fractional coordinates put every atom but H within 0.08 Å of its measured place, and every H within 0.22 Å. A measured place of H is often rough, above all where it was found with X-rays, which hardly see H and put it too near the atom that it is bonded to.", "Measured: volume 14.01 Å³/atom (173 K, diffraction)."], "structure": {"cell": {"a": 22.792, "b": 3.833, "c": 20.688, "beta": 121.9}, "sites": [["Cd", "8f", 0.2072, 0.0439, 0.2994], ["C", "8f", 0.0145, 0.3982, 0.427], ["C", "8f", 0.0815, 0.3059, 0.4832], ["C", "8f", 0.1236, 0.5697, 0.9583], ["N", "8f", 0.0174, 0.4313, 0.8724], ["N", "8f", 0.0832, 0.4125, 0.8915], ["H", "8f", 0.0214, 0.3187, 0.6776], ["H", "8f", 0.035, 0.3549, 0.0791], ["H", "8f", 0.0987, 0.167, 0.5356], ["H", "8f", 0.0946, 0.2927, 0.8546], ["H", "8f", 0.1786, 0.4165, 0.4833], ["Cl", "8f", 0.0829, 0.0311, 0.2667], ["Cl", "8f", 0.1724, 0.4599, 0.6913], ["Cl", "8f", 0.244, 0.4553, 0.8984]], "relaxed_in": "r²SCAN+rVV10", "before_relaxation": {"source": "a measured one from the Crystallography Open Database", "space_group": "C2/c", "cell": {"a": 22.886, "b": 3.853, "c": 20.99, "beta": 122}, "sites": [["Cd", "8f", 0.2065, 0.0354, 0.2981], ["C", "8f", 0.0156, 0.4069, 0.4249], ["C", "8f", 0.0815, 0.3241, 0.4817], ["C", "8f", 0.1239, 0.5608, 0.958], ["N", "8f", 0.0196, 0.4371, 0.8711], ["N", "8f", 0.0848, 0.4185, 0.8913], ["H", "8f", 0.0156, 0.3584, 0.6714], ["H", "8f", 0.0254, 0.3605, 0.0756], ["H", "8f", 0.095, 0.211, 0.5278], ["H", "8f", 0.0999, 0.3255, 0.8643], ["H", "8f", 0.1727, 0.4195, 0.485], ["Cl", "8f", 0.0834, 0.0223, 0.2663], ["Cl", "8f", 0.1736, 0.4681, 0.6924], ["Cl", "8f", 0.2433, 0.4641, 0.8947]]}}, "notes_on_the_results": {"notes": ["DFT reaches this structure both by itself and after a learned potential has taken the relaxation's first steps. No distortion of lower symmetry was looked for, except any that an order of spins or orbitals brings, so the crystal may be unstable against one.", "Through its 6 Cl, Cd shares edges with 4 Cd. That count leaves out C and N.", "The strongest bonds, judged by their lengths, form chains and separate C₃H₅N₂ groups, and the shortest contact between those is H–Cl at 2.10 Å. Between atoms other than H it is N–Cl at 3.09 Å.", "No moments survive from a start with parallel spins.", "The band gap is indirect, from a point near k = (1, 0.18, 0) to the zone-boundary point k = (1, 0, 0). At their nearest, the two edges' k-points lie 0.30 Å⁻¹ apart. The least direct gap lies at the zone-boundary point k = (1, 0, 0). Here k is in the reciprocal axes of the conventional cell."]}, "run_times": {"relaxation_and_ground_state": ["The learned potential PET-MAD, first guess at the structure, which DFT may not use (56 atoms): 36 s on 4 vCPUs (AMD EPYC).", "r²SCAN+rVV10 single point, 2 runs (56 atoms, 12 k-points, spin-polarised): 18 to 19 s each on 16 vCPUs (AMD EPYC).", "r²SCAN+rVV10 relaxation, 3 runs (56 atoms): from 18 s (12 k-points, 9 steps) to 40 s (12 k-points, 10 steps) on 16 vCPUs (AMD EPYC), summing to 81 s.", "r²SCAN+rVV10 single point with band energies, 3 runs (56 atoms, 12 k-points): from 16 s (bands at 15 k-points) to 23 s (bands at 46 k-points) on 16 vCPUs (AMD EPYC), summing to 60 s.", "Together these used 50 vCPU-minutes."]}}